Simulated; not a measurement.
{"formula": "CaPdIn2", "space_group": "Cmcm", "property": "dilute substitutional solute", "of": {"solute": "S"}, "method": {"name": "r²SCAN supercell, relaxed in a fixed cell and corrected for its strain", "program": "dft", "known_error": "In pure non-magnetic metals, plain r²SCAN missed 22 measured heats of solution by 0.13 eV on average and up to 0.5, 32 changes of volume by 0.6 Å³ and up to 3.8, with transition metals' the worst, and 18 bindings with a vacancy by 0.07 eV and up to 0.2, and all three heats at saturation were 0.3 to 0.7 eV too high; no compound was checked."}, "notes": ["One atom of S took the place of one of In or Pd or Ca in a supercell of 48 atoms that repeats every 10.4 Å, and the atoms were relaxed in the fixed cell. Each of three unlike sites was calculated."], "caution": "Some of these results are doubtful; see the notes after them.", "structure": {"cell": {"a": 4.471, "b": 10.432, "c": 7.799}, "sites": [["Ca", "4c", 0, 0.0659, 0.25], ["Pd", "4c", 0, 0.7836, 0.25], ["In", "8f", 0, 0.3548, 0.0532]], "relaxed_in": "r²SCAN", "starting_structure": "a calculated one from the Materials Project"}, "values": {"replaces": "In", "heat_of_solution_from_its_element_eV": -1.03, "chemical_potential_of_the_replaced_atom_for_that_heat_from_its_element_eV": -0.55, "heat_of_solution_at_saturation_eV": 2.74, "change_of_volume_Å3_per_solute_atom": 2.4}, "ground_state": {"method": "r²SCAN", "program": "dft", "energy_above_hull_meV_per_atom": 0, "magnetic_order": "none"}, "notes_on_the_results": {"notes": ["Its heat of solution on In is −1.03 eV, counted from orthorhombic S₈ (space group Fddd), so dissolving it gives off heat. That is for the growth of the host that favours the solute most, with a chemical potential, counted from the element at 0 K, of −0.55 eV for In, in equilibrium with solid CaPdIn from the Materials Project. The heat would be −0.52 eV on Pd and 0.26 eV on Ca, in the growth that favours each. So those differences needn't be site preferences. The S prefers the site of In to that of Pd by 0.93 eV where the host is grown poorest in In, the site of In to that of Pd by 0.51 eV where it is poorest in Pd, and the site of In to that of Pd by 0.17 eV where it is poorest in Ca. At saturation the heat on In is 2.74 eV, with chemical potentials, counted from the elements at 0 K, of −3.68 eV for S and −0.45 eV for In, in equilibrium with solid Ca₂Pd₄In₅ (structure by analogy), solid CaS from the Materials Project and solid Pd₂In₃ from the Materials Project. That heat depends on how stable solid Ca₂Pd₄In₅ really is, for which only a predicted structure was used. The higher the heat at saturation, the less dissolves.", "With the S on In, relaxing moves the nearest atoms: 3 Pd by between 0.01 Å inwards and 0.11 Å outwards; 4 In by up to 0.43 Å outwards. The S ends 1.02 Å off the site, and as nearest neighbours has 1 In at 2.55 Å and 4 Ca at 2.87 to 2.91 Å. By the cell's stress and the host's bulk modulus, each atom of S would swell the crystal by 2.4 Å³, or 10% of a mean atom's volume. This state has no moments, and no run started with one on the solute.", "On Pd the S would change the volume by +6.8 Å³, and has 6 In at 2.88 to 3.04 Å and 3 Ca at 2.94 to 3.06 Å. On Ca it would change the volume by −0.2 Å³, ends 1.36 Å off the site, and has 1 Pd at 2.48 Å, 1 Ca at 2.75 Å and 4 In at 2.82 to 2.95 Å.", "No site between the atoms was calculated. Each cell was relaxed again after the S had been pushed 0.3 Å off its place, so that no symmetry could hold it. That lowered the cell's energy by 0.46 eV for the lone S on Ca, and the results above are for that form. A lower form may still have been missed. Zero-point motion and the entropy of vibrations are left out."]}, "run_times": {"this_property": ["Choice of a supercell: 2 s on 16 vCPUs (AMD EPYC).", "r²SCAN single point, 11 runs: from 33 s (8 atoms, 864 k-points) to 5.1 min (48 atoms, 144 k-points) on 16 vCPUs (AMD EPYC), summing to 17 min.", "r²SCAN relaxation in a fixed cell, 10 runs (48 atoms, 16 k-points): from 32 s (4 steps) to 88 s (7 steps) on 16 vCPUs (AMD EPYC), summing to 10 min.", "Together these used 7.1 vCPU-hours.", "Its runs, timed or not, include those on the perfect crystal, but not any shared ones behind its elements' energies and its competing phases."]}}